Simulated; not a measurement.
{"material": "amorphous SiO₂/largely crystalline HfO₂ with an oxide layer of 50% Ge and 50% Zr", "family": "dipole layers between amorphous silica and largely crystalline hafnia", "design": {"dopant": "Ge", "codopant": "Zr", "share": 50}, "added_cations_1e14_per_cm2": {"Ge": 3.63, "Zr": 3.63}, "method": "Learned potentials made this structure. NEP89 quenched the two films, and PET-MAD relaxed them, and then, with every mass set to 25 u, melted the middle of the stack at 5000 K, held it at 3200 K for 4.5 ps, cooled it to 1400 K in 9 ps and then to 100 K, and relaxed it. r²SCAN at 500 eV (PAW, Γ point, dipole correction) then relaxed it for up to 12 steps, towards 0.12 eV/Å. Atoms tagged 0 stayed where the potentials put them, and those tagged 2 moved as one body. The undoped stacks' and crystalline oxides' values were calculated beforehand in the DFT code, with the same PAW files. A threshold shift is the vacuum step of a blank, which is the same stack with a layer of HfO₂, less this stack's.", "check_against_measurements": "This method missed its check: for six elements, differences between mean shifts were 0.32 V off, where 0.25 was allowed and predicting no change gives 0.44. That supports a large change's direction, and not its size. The other quantities are unchecked. No measured shift was compared for Ge. No measured shift was compared for Zr.", "limits": "There is no silicon channel, gate metal or fixed charge, and the layer was put at the interface by hand. The potentials have no explicit long-range electrostatics. PET-MAD's energies favour large dipoles more than r²SCAN's do, so it probably exaggerates differences between layers. The slab's free faces can set its gap. The melt's height is fixed by an assumed volume for each oxide, which the added thickness mostly repeats.", "note": "This is one small glass. Its step scatters from glass to glass by 0.6 to 1.2 V, depending on the layer, so only the mean of many is a prediction. A state's shares are as the DFT code divides it among the atoms, and another division would give other shares.", "zero_of_the_shifts": "The blank only adds HfO₂ to HfO₂, which should shift nothing, yet its vacuum step lies 0.26 ± 0.05 V from that of the stack with no layer, for an unknown cause. So the zero of these shifts is unsure by about that much, and those from the blank were mostly more negative than the measured ones. This layer's mean shift is negative from the blank and positive from the stack with no layer, so the calculation doesn't show which way it moves a threshold.", "threshold_shift_of_all_cells_V": {"mean": -0.046, "standard_error": 0.062, "cells": 127, "mean_from_the_stack_with_no_layer": 0.218}, "r2SCAN": {"vacuum_step_hafnia_less_silica_eV": -0.912, "slab_gap_eV": 3.873, "highest_filled_state_shares": {"O": 0.95, "Si": 0.0, "Hf": 0.05, "Ge": 0.0, "Zr": 0.0}, "lowest_empty_state_shares": {"O": 0.53, "Si": 0.03, "Hf": 0.05, "Ge": 0.23, "Zr": 0.16}, "threshold_shift_V": 0.116, "largest_force_left_eV_per_angstrom": 0.088, "dopants": {"Ge": {"effective_coordination_number": 3.86, "oxygen_bond_angstrom": 1.757, "share_of_its_oxygens_on_Si": 0.13, "share_of_its_oxygens_on_Hf": 0.67}, "Zr": {"effective_coordination_number": 5.27, "oxygen_bond_angstrom": 2.081, "share_of_its_oxygens_on_Si": 0.28, "share_of_its_oxygens_on_Hf": 0.5}}, "Si_O_Si_bridges": 44, "oxygens_on_one_Si": 8, "O_O_bonds": 0}, "structure_from_the_learned_potentials": {"cell_angstrom": [10.5, 10.5, 29.0], "elements": "O Si O O Si O O O Si O O O Si Si O O Si O O Si Si Si O O O O O O O Si Si O O Si O Si Si O Si O O O O O O O Si O O Si O Si O Si O Si O O O Si O O O Si O O Si Si O O O O O O Hf O O Hf O Hf O Hf O O Hf O O O O O O Hf O O Hf Hf O O Hf O Hf O O O O O O Hf Hf Hf O Hf O Hf Hf O Hf O O O O Hf O O O Hf Hf O O Hf O O O Hf O O Hf O O O Hf O O O O Ge O O O O Ge O O Zr O O Zr O O O Zr O O Ge O O Zr Ge", "tags": "111010011110011110000000011011011100110100001000111110100110100100001011222122221211212122112121111122112111112221121122112212211222121112221221111111111111111111111111", "positions_angstrom": [[10.048, 0.145, 12.804], [9.568, 9.299, 12.066], [5.982, 6.187, 9.019], [5.727, 4.44, 7.263], [2.976, 4.364, 15.334], [9.86, 3.636, 5.864], [4.069, 10.345, 7.602], [7.247, 8.152, 10.351], [0.558, 4.116, 11.214], [7.083, 4.02, 9.749], [2.754, 9.521, 14.428], [3.89, 1.062, 5.26], [5.192, 7.603, 6.048], [6.039, 1.397, 10.862], [0.772, 4.781, 9.746], [3.223, 5.715, 8.985], [1.636, 5.994, 9.156], [2.062, 2.992, 5.612], [9.553, 6.292, 6.022], [6.739, 4.906, 8.421], [4.602, 10.347, 6.057], [10.162, 10.208, 6.49], [0.714, 2.523, 7.8], [4.682, 3.587, 5.176], [3.867, 2.398, 7.518], [4.852, 5.969, 18.037], [1.899, 3.202, 11.258], [0.279, 1.008, 5.692], [8.932, 2.329, 8.984], [8.456, 8.65, 9.345], [3.622, 2.554, 5.899], [1.353, 7.162, 10.272], [5.106, 2.576, 11.437], [6.693, 8.893, 11.711], [6.201, 0.14, 6.225], [4.479, 6.776, 8.891], [4.325, 7.118, 11.798], [0.588, 1.322, 10.22], [4.22, 1.172, 8.544], [3.1, 1.223, 9.696], [7.399, 4.626, 5.288], [4.439, 8.884, 5.35], [8.222, 4.952, 7.735], [5.248, 6.187, 5.253], [5.664, 1.237, 9.273], [1.017, 6.368, 7.729], [5.783, 4.693, 5.671], [9.318, 7.638, 8.357], [4.708, 5.573, 12.028], [1.295, 7.127, 11.881], [2.511, 0.86, 12.208], [2.07, 1.625, 10.864], [3.339, 3.568, 13.957], [8.778, 4.847, 6.188], [6.037, 10.389, 11.516], [7.301, 9.563, 6.727], [8.658, 9.953, 5.948], [0.304, 3.158, 13.261], [2.801, 7.313, 12.424], [10.303, 7.266, 7.113], [7.574, 1.901, 11.143], [10.142, 0.188, 8.044], [4.367, 7.405, 7.418], [8.285, 3.056, 10.263], [7.586, 9.566, 8.33], [0.325, 8.695, 6.459], [10.347, 1.604, 8.811], [0.586, 2.57, 6.184], [9.467, 3.752, 11.14], [6.732, 8.081, 6.325], [9.47, 9.356, 10.424], [4.277, 7.656, 10.237], [8.752, 9.446, 21.81], [5.252, 6.723, 22.009], [1.753, 8.198, 23.395], [5.606, 9.982, 17.855], [3.494, 1.802, 23.819], [10.499, 0.361, 22.289], [5.245, 4.194, 21.812], [10.499, 5.61, 22.296], [7.579, 10.032, 15.309], [5.254, 8.197, 23.4], [3.527, 8.149, 19.454], [7.272, 4.976, 17.344], [7.0, 0.359, 22.296], [10.482, 10.258, 20.126], [6.998, 1.799, 23.824], [6.988, 5.433, 20.162], [0.002, 9.493, 23.762], [1.75, 6.723, 22.007], [8.43, 2.211, 14.509], [7.203, 1.611, 18.626], [1.749, 1.474, 22.003], [10.326, 10.238, 15.744], [8.746, 2.946, 23.4], [8.619, 8.997, 19.709], [10.273, 2.519, 16.293], [8.921, 7.847, 16.522], [5.337, 4.574, 19.578], [3.549, 8.285, 16.81], [1.746, 2.945, 23.396], [7.005, 9.493, 23.772], [9.265, 7.213, 19.065], [3.555, 0.123, 20.184], [3.502, 7.053, 23.819], [5.639, 2.739, 19.088], [1.974, 5.976, 18.127], [5.249, 9.377, 19.749], [1.705, 4.536, 19.666], [1.814, 9.75, 19.52], [10.498, 1.798, 23.82], [3.5, 5.61, 22.294], [8.751, 6.724, 22.008], [1.702, 9.273, 16.054], [0.021, 6.922, 17.293], [8.749, 1.476, 22.007], [8.733, 5.059, 19.222], [10.484, 5.268, 20.208], [3.504, 9.496, 23.77], [0.003, 7.051, 23.823], [6.955, 0.268, 20.148], [6.709, 1.249, 14.993], [5.257, 9.444, 21.814], [5.25, 1.472, 22.01], [2.061, 0.265, 17.683], [8.753, 8.197, 23.397], [6.999, 5.609, 22.297], [9.872, 4.991, 17.505], [3.017, 3.37, 16.615], [3.499, 0.36, 22.293], [6.99, 4.242, 23.774], [1.756, 9.444, 21.809], [1.456, 2.795, 18.952], [5.246, 2.947, 23.398], [5.511, 8.042, 12.444], [1.812, 1.393, 15.083], [1.568, 2.107, 17.104], [8.74, 4.196, 21.816], [7.004, 7.049, 23.824], [1.746, 4.194, 21.813], [3.383, 0.812, 13.984], [10.492, 4.241, 23.77], [3.495, 4.244, 23.771], [3.525, 5.189, 20.191], [9.222, 5.027, 14.787], [0.22, 4.712, 14.029], [6.822, 8.198, 19.821], [0.718, 5.502, 12.324], [7.016, 2.196, 16.684], [8.055, 8.979, 12.614], [8.818, 9.543, 16.399], [0.158, 8.11, 12.438], [0.968, 7.544, 15.676], [8.597, 3.716, 16.269], [4.93, 0.017, 15.352], [6.317, 4.478, 14.555], [5.897, 5.799, 16.053], [8.486, 10.248, 18.018], [6.038, 7.76, 15.874], [1.464, 4.957, 15.187], [5.079, 3.853, 13.017], [1.076, 8.481, 18.117], [8.519, 3.048, 18.797], [3.402, 7.006, 18.116], [5.249, 1.842, 13.814], [3.978, 5.593, 15.542], [10.293, 1.427, 14.293], [5.128, 9.136, 16.39]]}, "structure_after_r2SCAN": {"cell_angstrom": [10.5, 10.5, 29.0], "elements": "O Si O O Si O O O Si O O O Si Si O O Si O O Si Si Si O O O O O O O Si Si O O Si O Si Si O Si O O O O O O O Si O O Si O Si O Si O Si O O O Si O O O Si O O Si Si O O O O O O Hf O O Hf O Hf O Hf O O Hf O O O O O O Hf O O Hf Hf O O Hf O Hf O O O O O O Hf Hf Hf O Hf O Hf Hf O Hf O O O O Hf O O O Hf Hf O O Hf O O O Hf O O Hf O O O Hf O O O O Ge O O O O Ge O O Zr O O Zr O O O Zr O O Ge O O Zr Ge", "tags": "111010011110011110000000011011011100110100001000111110100110100100001011222122221211212122112121111122112111112221121122112212211222121112221221111111111111111111111111", "positions_angstrom": [[10.006, 0.133, 12.737], [9.542, 9.268, 12.038], [5.984, 6.189, 9.016], [5.727, 4.44, 7.263], [2.822, 4.311, 15.29], [9.86, 3.636, 5.864], [4.069, 10.345, 7.602], [7.232, 8.123, 10.327], [0.542, 4.089, 11.231], [7.062, 4.003, 9.734], [2.55, 9.461, 14.374], [3.89, 1.062, 5.26], [5.192, 7.603, 6.048], [6.041, 1.376, 10.841], [0.8, 4.75, 9.761], [3.224, 5.713, 8.985], [1.633, 5.976, 9.156], [2.062, 2.992, 5.612], [9.553, 6.292, 6.022], [6.739, 4.906, 8.421], [4.602, 10.347, 6.057], [10.162, 10.208, 6.49], [0.714, 2.523, 7.8], [4.682, 3.587, 5.176], [3.867, 2.398, 7.518], [4.658, 5.87, 17.966], [1.896, 3.181, 11.282], [0.279, 1.008, 5.692], [8.921, 2.316, 8.965], [8.443, 8.634, 9.334], [3.622, 2.554, 5.899], [1.336, 7.144, 10.266], [5.1, 2.546, 11.418], [6.678, 8.862, 11.686], [6.201, 0.14, 6.225], [4.479, 6.776, 8.891], [4.297, 7.113, 11.786], [0.569, 1.335, 10.219], [4.22, 1.172, 8.544], [3.094, 1.228, 9.684], [7.399, 4.626, 5.288], [4.439, 8.884, 5.35], [8.222, 4.952, 7.735], [5.248, 6.187, 5.253], [5.669, 1.23, 9.253], [1.017, 6.368, 7.729], [5.783, 4.693, 5.671], [9.318, 7.638, 8.357], [4.662, 5.564, 12.005], [1.271, 7.114, 11.872], [2.458, 0.784, 12.15], [2.057, 1.614, 10.847], [3.178, 3.574, 13.885], [8.778, 4.847, 6.188], [6.044, 10.366, 11.486], [7.301, 9.563, 6.727], [8.658, 9.953, 5.948], [0.181, 3.169, 13.195], [2.775, 7.312, 12.412], [10.303, 7.266, 7.113], [7.572, 1.884, 11.116], [10.142, 0.188, 8.044], [4.367, 7.405, 7.418], [8.269, 3.048, 10.24], [7.586, 9.566, 8.33], [0.325, 8.695, 6.459], [10.347, 1.604, 8.811], [0.586, 2.57, 6.184], [9.438, 3.781, 11.091], [6.732, 8.081, 6.325], [9.454, 9.341, 10.404], [4.265, 7.663, 10.23], [8.53, 9.318, 21.716], [5.031, 6.595, 21.915], [1.532, 8.069, 23.3], [5.37, 9.913, 17.776], [3.273, 1.673, 23.724], [10.278, 0.233, 22.194], [5.024, 4.066, 21.718], [10.278, 5.482, 22.201], [7.372, 9.948, 15.191], [5.033, 8.068, 23.305], [3.331, 8.037, 19.355], [7.092, 4.893, 17.272], [6.779, 0.231, 22.202], [10.258, 10.143, 20.021], [6.777, 1.671, 23.73], [6.759, 5.309, 20.074], [-0.219, 9.364, 23.668], [1.529, 6.594, 21.913], [8.242, 2.144, 14.409], [7.004, 1.518, 18.535], [1.527, 1.345, 21.908], [10.11, 10.18, 15.643], [8.525, 2.818, 23.305], [8.388, 8.9, 19.605], [10.086, 2.469, 16.215], [8.71, 7.765, 16.44], [5.114, 4.448, 19.509], [3.333, 8.19, 16.713], [1.525, 2.817, 23.302], [6.784, 9.364, 23.678], [9.047, 7.115, 18.966], [3.327, 0.015, 20.086], [3.28, 6.925, 23.724], [5.435, 2.632, 18.987], [1.772, 5.874, 18.023], [5.033, 9.279, 19.66], [1.487, 4.447, 19.579], [1.592, 9.656, 19.419], [10.277, 1.67, 23.726], [3.279, 5.482, 22.199], [8.53, 6.595, 21.914], [1.47, 9.182, 15.972], [-0.19, 6.822, 17.206], [8.528, 1.348, 21.912], [8.515, 4.96, 19.146], [10.273, 5.176, 20.12], [3.283, 9.367, 23.676], [-0.218, 6.922, 23.729], [6.747, 0.165, 20.055], [6.533, 1.176, 14.905], [5.036, 9.316, 21.719], [5.029, 1.344, 21.916], [1.82, 0.181, 17.586], [8.532, 8.068, 23.302], [6.778, 5.48, 22.203], [9.662, 4.891, 17.437], [2.871, 3.278, 16.541], [3.278, 0.231, 22.198], [6.768, 4.113, 23.679], [1.535, 9.316, 21.715], [1.264, 2.71, 18.868], [5.025, 2.819, 23.304], [5.488, 8.033, 12.428], [1.625, 1.354, 15.004], [1.385, 2.042, 17.022], [8.519, 4.068, 21.721], [6.782, 6.921, 23.73], [1.525, 4.066, 21.719], [3.22, 0.741, 13.962], [10.27, 4.113, 23.675], [3.274, 4.116, 23.676], [3.307, 5.087, 20.096], [9.061, 4.976, 14.722], [0.08, 4.71, 13.995], [6.6, 8.1, 19.705], [0.68, 5.498, 12.32], [6.844, 2.098, 16.598], [8.038, 8.933, 12.585], [8.605, 9.458, 16.286], [0.125, 8.086, 12.419], [0.714, 7.469, 15.566], [8.392, 3.643, 16.184], [4.748, -0.069, 15.27], [6.172, 4.383, 14.553], [5.728, 5.745, 16.022], [8.256, 10.156, 17.904], [5.868, 7.704, 15.847], [1.294, 4.88, 15.195], [4.951, 3.818, 12.989], [0.886, 8.366, 18.024], [8.318, 2.946, 18.709], [3.202, 6.903, 18.013], [5.047, 1.811, 13.785], [3.806, 5.554, 15.503], [10.133, 1.422, 14.225], [4.909, 9.056, 16.318]]}, "run_times": ["melt and quench of 2 cells with the learned potential PET-MAD, 64 runs (168 atoms): 2,109 to 6,136 s each on 4 vCPUs (AMD EPYC, Intel Xeon).", "r²SCAN relaxation, 128 runs (168 atoms): 109 to 1,569 s each on 16 vCPUs (AMD EPYC, Intel Xeon).", "HSE06 single point, 4 runs (168 atoms): 424 to 1,477 s each on 16 vCPUs (AMD EPYC, Intel Xeon)."]}